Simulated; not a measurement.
{"formula": "BaAg4Sn", "space_group": "F-43m", "property": "optical response and colour of a metal", "method": {"name": "r²SCAN", "program": "dft", "known_error": "In our tests on 21 metals, its reflectance near 633 nm missed the measured one by 4 percentage points in the median, but by 19 to 28 in copper, TiN and AuAl₂, and in an earlier test by 38 in VN."}, "notes": ["The spectrum is that of independent particles, without local fields or spin–orbit coupling. The free electrons' damping isn't calculated, but taken as 0.1 eV. The transitions between bands are smeared by 0.1 eV, and their lifetimes, which would smooth peaks and dips, are left out.", "A reflectance is a flat surface's at normal incidence, and the colour is that of its mirror reflection in daylight. They and ε are means over polarisations. The film is free-standing and has that mean ε, and the sunlight is AM1.5G. The sphere is far smaller than the wavelength, and a value for a range is a mean over photon energy.", "r²SCAN puts the filled d bands of Ag too high, so any transitions from them begin too low, in a true metal by some tenths of an eV."], "caution": "Some of these results are doubtful; see the notes after them.", "structure": {"cell": {"a": 8.166}, "sites": [["Ba", "4a", 0, 0, 0], ["Ag", "16e", 0.6246, 0.6246, 0.6246], ["Sn", "4c", 0.25, 0.25, 0.25]], "relaxed_in": "r²SCAN", "starting_structure": "a calculated one from the Alexandria database"}, "values": {"unscreened_plasma_energy_of_free_electrons_eV": null, "lowest_plasmon_eV": null, "interband_onset_eV": null, "reflectance_percent": {"450 nm": 63, "550 nm": 71, "633 nm": 71, "650 nm": 69}, "permittivity_at_633_nm": {"ε1": -16, "ε2": 40}, "interband_ε2": {"0.5 eV": 23, "0.75 eV": 44, "1 eV": 61, "1.25 eV": 34, "1.5 eV": 45, "2 eV": 36, "3 eV": 9.4, "5 eV": 2.6}, "plasmonic_quality_−ε1/ε2_at_633_nm": 0.39, "colour_CIELAB": {"L*": 87, "a*": 0, "b*": 5, "C*": 5}, "sunlight_absorbed_by_an_opaque_piece_percent": 35, "daylight_through_a_10_nm_film_percent": 18, "absorption_of_a_small_sphere_in_water_um2_per_um3": {"400 to 700 nm": 15, "700 to 1350 nm": 3.1}, "mean_interband_ε2_from_800_to_2500_nm": 44}, "ground_state": {"method": "r²SCAN", "program": "dft", "energy_above_hull_meV_per_atom": 91, "magnetic_order": "none"}, "notes_on_the_results": {"notes": ["In this method it is a semimetal, whose few free carriers depend on how the Fermi level is smeared. Their plasma energy comes out about 0.7 eV, which is too rough to count as a value, and the plasmon gets none either.", "Up to 8 eV, the mean ε₂ of the transitions between bands has local peaks of 75 at 0.9 eV, 46 at 1.6 eV, 6.1 at 4.4 eV and 4.0 at 6.8 eV. It is already over 1 at 0.3 eV, the lowest energy that is looked at, so no onset is given.", "Between 0.5 and 5 eV, a small sphere of it in water absorbs with its most prominent peak at 4.94 eV, where its cross-section for each volume is 165 μm² per μm³ and ε is −2.5 + 2.9i. The sphere's plasmon needs ε₁ near −3.5 and a small ε₂.", "The remaining notes are on the crystal's structure and ground state.", "The ground state's bands, in r²SCAN, touch or overlap only slightly, and that functional can close a real gap."]}, "run_times": {"this_property": ["r²SCAN single point with independent-particle optics (6 atoms, 6×6×6 k-mesh, 94 bands, k·p interpolation between the k-points): 23 s on 4 vCPUs (AMD EPYC)."]}}